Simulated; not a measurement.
{"material": "Ru₂Si on diamond(110)", "family": "contacts to diamond", "design": {"semiconductor": "diamond", "face": "(110)", "contact": "Ru2Si", "termination": null}, "name": "Ru₂Si on diamond(110)", "semiconductor": "diamond", "semiconductor_face": "(110)", "contact": "Ru2Si", "contact_structure": "Co₂Si type", "contact_space_group": "Pnma", "spin": "none, so any magnetic order is left out", "terminating_element": null, "segregated_element": null, "method": "Periodic cells of alternating semiconductor and contact, each with two interfaces and its own orientation of the contact, which takes the strain. The learned potential PET-MAD chose each cell's endings and arrangement. Our DFT code then relaxed all but the semiconductor's middle in r²SCAN (PAW, 480 eV). A barrier joins r²SCAN's Fermi level to the bulk's HSE06 band edges through the electrostatic potential in that middle, with spin–orbit coupling in the valence edge. It and the interface energy are means of the cell's two interfaces. The interface energy is against the bulk semiconductor and the strained contact, whose strain energy is the learned potential's, at the chemical potentials given, which are in the middle of any range that is left free, and against the pure element for any added atoms. That with no reservoir has each cell at the potentials that favour it least, of those that the two crystals allow. A relaxation has settled once its forces are under 0.12 eV/Å and the next step promises under 0.03 eV, or once they are under 0.35 eV/Å and two steps have gained under 0.03 eV.", "check_against_measurements": {"summary": "This method failed its comparison with measurements on such contacts. Against published hole barriers of 38 contacts on bare or terminated diamond, it was 0.62 eV off (root mean square), and 0.31 eV too high on average. The difference between two contacts or terminations was 0.66 eV off, which ties with the 0.67 eV of predicting none. Compounds and interface energies are unchecked. That comparison came before terminated faces were made to keep their order, and a rerun of most of those cases was no better. The calculated gap is 5.30 eV, against a measured 5.47 (as quoted by Baumann and Nemanich, Journal of Applied Physics 83, 2072, 1998). So these values are this method's, and aren't known to be a real contact's.", "properties": {}}, "notes": ["with one cell, the barrier is that of the arrangement found, and another search could give a different one", "every interface is clean and at 0 K; the search lets the outer 3 to 4 Å of each crystal mix, which for a reactive metal can take up most or all of the contact, as that may be only 11 Å thick", "the search is short and can miss the lowest arrangement, and the barriers have no image lowering or band bending", "the k-mesh is shifted to leave out the zone's centre, so states at a band's very edge aren't sampled; a negative barrier means that the Fermi level lies in the band, and its size is rough", "VASP supplied the band edges' small steps from the k-mesh to the true extrema, and the spin–orbit shift"], "electron_barrier_eV": 4.59, "hole_barrier_eV": 0.71, "hse06_band_gap_eV": 5.3, "interface_energy_J_per_m2": 3.88, "interface_energy_with_no_reservoir_J_per_m2": 4.14, "values_are": "means over the cells", "cells_without_a_result": 0, "barrier_standard_error_eV": 0.14, "barrier_standard_error_is": "from the 0.14 eV by which such a contact's cells usually scatter", "chemical_potentials_against_the_elements_eV": {"C": 0.0, "Ru": -0.3, "Si": -0.6}, "cells": [{"contact_face": "(010)", "contact_strains_percent": [-3.7, -4.3], "area_angstrom2": 35.9, "formula": "C112Ru28Si16", "electron_barrier_eV": 4.59, "hole_barrier_eV": 0.71, "interface_energy_J_per_m2": 3.88, "k_mesh": [6, 4, 1], "largest_force_eV_per_angstrom": 0.22, "relaxation_settled": true, "thickest_mixed_layer_angstrom": 0.0, "contact_atoms": 44, "contact_atoms_over_3.6_angstrom_from_the_semiconductors": 32, "structure_from_the_learned_potential": {"lattice_angstrom": [[5.035, 0.0, 0.0], [0.0, 7.121, 0.0], [1.49, -1.786, 34.157]], "species": ["Si", "Si", "Ru", "Ru", "Ru", "Ru", "Si", "Si", "Ru", "Ru", "C", "C", "C", "C", "C", "C", "C", "C", "C", "C", "C", "C", "C", "C", "C", "C", "C", "C", "C", "C", "C", "C", "C", "C", "C", "C", "C", "C", "C", "C", "C", "C", "C", "C", "C", "C", "C", "C", "C", "C", "C", "C", "C", "C", "C", "C", "C", "C", "C", "C", "C", "C", "C", "C", "C", "C", "C", "C", "C", "C", "C", "C", "C", "C", "C", "C", "C", "C", "C", "C", "C", "C", "C", "C", "C", "C", "C", "C", "C", "C", "C", "C", "C", "C", "C", "C", "C", "C", "C", "C", "C", "C", "C", "C", "C", "C", "C", "C", "C", "C", "C", "C", "C", "C", "C", "C", "C", "C", "C", "C", "C", "C", "Ru", "Ru", "Si", "Si", "Ru", "Ru", "Ru", "Ru", "Si", "Si", "Ru", "Si", "Ru", "Ru", "Si", "Ru", "Si", "Si", "Ru", "Ru", "Ru", "Ru", "Ru", "Si", "Ru", "Ru", "Si", "Ru", "Si", "Si", "Ru", "Ru", "Ru", "Ru"], "cartesian_positions_angstrom": [[0.88, 6.538, -12.03], [3.399, 1.866, -11.914], [0.761, 1.781, -11.804], [3.264, 6.628, -11.835], [4.953, 4.437, -11.698], [2.398, 3.975, -11.503], [4.852, 2.74, -9.894], [3.718, 5.344, -9.863], [1.339, 6.108, -9.714], [2.517, 1.918, -9.668], [3.759, 0.847, -8.207], [0.043, 0.04, -8.224], [1.269, 4.459, -8.207], [5.039, 3.596, -8.201], [2.511, 3.539, -8.192], [3.763, 4.43, -8.178], [2.503, 0.005, -8.136], [1.301, 0.864, -8.129], [5.042, 2.665, -6.942], [3.775, 1.772, -6.934], [0.009, 6.238, -6.946], [3.78, 5.347, -6.934], [1.262, 5.339, -6.927], [2.519, 2.67, -6.916], [1.267, 1.797, -6.921], [2.517, 6.205, -6.914], [5.036, 3.56, -5.672], [3.774, 0.886, -5.661], [3.782, 4.445, -5.671], [1.258, 4.445, -5.668], [1.26, 0.892, -5.661], [5.036, 7.124, -5.669], [2.52, 3.562, -5.664], [2.516, -0.002, -5.663], [3.777, 5.338, -4.412], [3.78, 1.782, -4.401], [5.037, 2.671, -4.411], [1.258, 1.778, -4.404], [1.259, 5.341, -4.407], [5.034, 6.229, -4.406], [2.518, 2.67, -4.403], [2.52, 6.23, -4.406], [0.0, 0.0, -3.147], [3.777, 4.451, -3.147], [0.0, 3.561, -3.147], [3.777, 0.89, -3.147], [2.518, 0.0, -3.147], [1.259, 4.451, -3.147], [2.518, 3.561, -3.147], [1.259, 0.89, -3.147], [1.259, 1.78, -1.888], [0.0, 6.231, -1.888], [1.259, 5.341, -1.888], [0.0, 2.67, -1.888], [3.777, 1.78, -1.888], [2.518, 6.231, -1.888], [3.777, 5.341, -1.888], [2.518, 2.67, -1.888], [2.518, 3.561, -0.629], [1.259, 0.89, -0.629], [2.518, 0.0, -0.629], [1.259, 4.451, -0.629], [0.0, 3.561, -0.629], [3.777, 0.89, -0.629], [0.0, 0.0, -0.629], [3.777, 4.451, -0.629], [3.777, 5.341, 0.629], [2.518, 2.67, 0.629], [3.777, 1.78, 0.629], [2.518, 6.231, 0.629], [1.259, 5.341, 0.629], [0.0, 2.67, 0.629], [1.259, 1.78, 0.629], [0.0, 6.231, 0.629], [0.0, 0.0, 1.888], [3.777, 4.451, 1.888], [0.0, 3.561, 1.888], [3.777, 0.89, 1.888], [2.518, 0.0, 1.888], [1.259, 4.451, 1.888], [2.518, 3.561, 1.888], [1.259, 0.89, 1.888], [1.259, 1.78, 3.147], [0.0, 6.231, 3.147], [1.259, 5.341, 3.147], [0.0, 2.67, 3.147], [3.777, 1.78, 3.147], [2.518, 6.231, 3.147], [3.777, 5.341, 3.147], [2.518, 2.67, 3.147], [1.261, 0.889, 4.4], [3.776, 4.45, 4.412], [2.519, 3.562, 4.405], [2.519, -0.004, 4.402], [1.259, 4.45, 4.398], [-0.002, 3.566, 4.41], [3.776, 0.886, 4.412], [0.001, 7.12, 4.403], [1.263, 1.778, 5.658], [2.526, 2.669, 5.66], [2.519, 6.225, 5.661], [3.777, 5.346, 5.67], [5.03, 6.23, 5.664], [3.783, 1.778, 5.67], [1.255, 5.346, 5.659], [0.003, 2.667, 5.665], [1.263, 0.864, 6.909], [2.515, 3.588, 6.91], [1.262, 4.455, 6.916], [2.52, -0.007, 6.925], [0.004, 7.122, 6.934], [3.775, 0.89, 6.945], [0.006, 3.556, 6.937], [3.777, 4.448, 6.941], [1.294, 1.785, 8.131], [2.487, 2.658, 8.121], [0.011, 6.215, 8.181], [3.776, 5.383, 8.191], [1.266, 5.328, 8.192], [2.513, 6.243, 8.211], [0.034, 2.623, 8.204], [3.741, 1.825, 8.214], [1.269, 3.704, 9.668], [2.458, 0.767, 9.72], [0.063, 0.005, 9.863], [3.957, 4.522, 9.888], [1.377, 5.75, 11.491], [3.856, 6.214, 11.696], [3.008, 3.563, 11.806], [0.512, 1.285, 11.838], [0.37, 3.642, 11.905], [2.896, 1.194, 12.033], [1.437, 2.704, 14.005], [2.466, 4.797, 13.866], [3.942, 2.203, 13.979], [4.857, 4.85, 13.875], [4.807, 0.083, 13.894], [2.118, -0.004, 13.912], [0.38, 3.557, 16.03], [2.879, 1.284, 15.966], [1.312, 5.693, 16.114], [3.067, 3.706, 16.037], [3.817, 6.264, 16.046], [0.543, 1.158, 16.024], [1.446, 2.705, 18.11], [2.385, 4.846, 18.185], [3.95, 2.13, 18.051], [4.722, 4.717, 18.135], [4.886, -0.005, 18.122], [2.198, 0.147, 18.125], [0.452, 3.637, 20.263], [2.808, 1.235, 20.298], [1.323, 5.755, 20.177], [3.139, 3.56, 20.243], [3.829, 6.261, 20.15], [0.42, 1.281, 20.279]]}, "structure_relaxed_in_r2scan": {"lattice_angstrom": [[5.035, 0.0, 0.0], [0.0, 7.121, 0.0], [1.452, -1.776, 34.171]], "species": ["Si", "Si", "Ru", "Ru", "Ru", "Ru", "Si", "Si", "Ru", "Ru", "C", "C", "C", "C", "C", "C", "C", "C", "C", "C", "C", "C", "C", "C", "C", "C", "C", "C", "C", "C", "C", "C", "C", "C", "C", "C", "C", "C", "C", "C", "C", "C", "C", "C", "C", "C", "C", "C", "C", "C", "C", "C", "C", "C", "C", "C", "C", "C", "C", "C", "C", "C", "C", "C", "C", "C", "C", "C", "C", "C", "C", "C", "C", "C", "C", "C", "C", "C", "C", "C", "C", "C", "C", "C", "C", "C", "C", "C", "C", "C", "C", "C", "C", "C", "C", "C", "C", "C", "C", "C", "C", "C", "C", "C", "C", "C", "C", "C", "C", "C", "C", "C", "C", "C", "C", "C", "C", "C", "C", "C", "C", "C", "Ru", "Ru", "Si", "Si", "Ru", "Ru", "Ru", "Ru", "Si", "Si", "Ru", "Si", "Ru", "Ru", "Si", "Ru", "Si", "Si", "Ru", "Ru", "Ru", "Ru", "Ru", "Si", "Ru", "Ru", "Si", "Ru", "Si", "Si", "Ru", "Ru", "Ru", "Ru"], "cartesian_positions_angstrom": [[0.863, 6.456, -12.033], [3.374, 1.86, -11.958], [0.762, 1.726, -11.821], [3.271, 6.609, -11.804], [4.909, 4.358, -11.667], [2.378, 3.945, -11.528], [4.913, 2.668, -9.834], [3.768, 5.395, -9.806], [1.262, 6.122, -9.745], [2.541, 1.854, -9.713], [3.753, 0.861, -8.182], [0.034, 0.03, -8.183], [1.263, 4.46, -8.218], [5.039, 3.606, -8.194], [2.508, 3.542, -8.213], [3.758, 4.424, -8.183], [2.492, 0.021, -8.12], [1.282, 0.863, -8.087], [5.038, 2.688, -6.935], [3.78, 1.787, -6.941], [0.003, 6.218, -6.936], [3.772, 5.328, -6.929], [1.265, 5.331, -6.93], [2.52, 2.681, -6.93], [1.26, 1.826, -6.922], [2.518, 6.195, -6.916], [5.043, 3.564, -5.661], [3.788, 0.888, -5.675], [3.787, 4.451, -5.657], [1.268, 4.446, -5.664], [1.268, 0.894, -5.667], [5.046, 7.123, -5.672], [2.531, 3.563, -5.663], [2.526, 0.0, -5.667], [3.784, 5.346, -4.404], [3.783, 1.774, -4.411], [5.039, 2.667, -4.406], [1.264, 1.781, -4.404], [1.265, 5.34, -4.406], [5.045, 6.232, -4.409], [2.526, 2.668, -4.405], [2.523, 6.231, -4.404], [0.0, 0.0, -3.147], [3.777, 4.451, -3.147], [0.0, 3.561, -3.147], [3.777, 0.89, -3.147], [2.518, 0.0, -3.147], [1.259, 4.451, -3.147], [2.518, 3.561, -3.147], [1.259, 0.89, -3.147], [1.259, 1.78, -1.888], [0.0, 6.231, -1.888], [1.259, 5.341, -1.888], [0.0, 2.67, -1.888], [3.777, 1.78, -1.888], [2.518, 6.231, -1.888], [3.777, 5.341, -1.888], [2.518, 2.67, -1.888], [2.518, 3.561, -0.629], [1.259, 0.89, -0.629], [2.518, 0.0, -0.629], [1.259, 4.451, -0.629], [0.0, 3.561, -0.629], [3.777, 0.89, -0.629], [0.0, 0.0, -0.629], [3.777, 4.451, -0.629], [3.777, 5.341, 0.629], [2.518, 2.67, 0.629], [3.777, 1.78, 0.629], [2.518, 6.231, 0.629], [1.259, 5.341, 0.629], [0.0, 2.67, 0.629], [1.259, 1.78, 0.629], [0.0, 6.231, 0.629], [0.0, 0.0, 1.888], [3.777, 4.451, 1.888], [0.0, 3.561, 1.888], [3.777, 0.89, 1.888], [2.518, 0.0, 1.888], [1.259, 4.451, 1.888], [2.518, 3.561, 1.888], [1.259, 0.89, 1.888], [1.259, 1.78, 3.147], [0.0, 6.231, 3.147], [1.259, 5.341, 3.147], [0.0, 2.67, 3.147], [3.777, 1.78, 3.147], [2.518, 6.231, 3.147], [3.777, 5.341, 3.147], [2.518, 2.67, 3.147], [1.261, 0.889, 4.404], [3.779, 4.448, 4.406], [2.518, 3.564, 4.403], [2.52, 0.002, 4.405], [1.259, 4.452, 4.408], [0.002, 3.56, 4.406], [3.777, 0.89, 4.408], [0.001, 7.126, 4.405], [1.257, 1.783, 5.664], [2.516, 2.674, 5.664], [2.518, 6.228, 5.663], [3.779, 5.345, 5.661], [5.034, 6.233, 5.659], [3.775, 1.785, 5.67], [1.256, 5.346, 5.664], [-0.003, 2.671, 5.668], [1.259, 0.854, 6.914], [2.516, 3.605, 6.919], [1.258, 4.46, 6.926], [2.512, -0.009, 6.931], [0.004, 7.111, 6.93], [3.773, 0.878, 6.934], [-0.001, 3.566, 6.937], [3.775, 4.467, 6.935], [1.283, 1.801, 8.116], [2.494, 2.641, 8.086], [0.013, 6.205, 8.182], [3.768, 5.386, 8.193], [1.263, 5.323, 8.209], [2.508, 6.239, 8.217], [0.021, 2.641, 8.179], [3.742, 1.808, 8.182], [1.233, 3.637, 9.711], [2.513, 0.785, 9.743], [0.009, 0.055, 9.804], [3.898, 4.448, 9.831], [1.393, 5.73, 11.528], [3.896, 6.142, 11.664], [3.008, 3.511, 11.82], [0.498, 1.273, 11.801], [0.396, 3.645, 11.955], [2.907, 1.12, 12.032], [1.386, 2.633, 14.015], [2.379, 4.735, 13.856], [3.894, 2.179, 13.983], [4.775, 4.827, 13.9], [4.83, 0.079, 13.879], [2.157, -0.041, 13.934], [0.372, 3.552, 16.024], [2.875, 1.233, 16.0], [1.325, 5.69, 16.096], [3.038, 3.663, 16.033], [3.837, 6.221, 16.064], [0.513, 1.137, 16.037], [1.384, 2.661, 18.104], [2.346, 4.794, 18.168], [3.896, 2.129, 18.073], [4.708, 4.698, 18.131], [4.85, -0.008, 18.144], [2.184, 0.103, 18.136], [0.391, 3.64, 20.288], [2.843, 1.175, 20.314], [1.328, 5.74, 20.185], [3.063, 3.52, 20.235], [3.836, 6.194, 20.153], [0.447, 1.266, 20.268]]}}], "notes_on_the_results": {"notes": ["the search could add or remove atoms at the chemical potentials given, as if from a reservoir, and the interface energy includes what that gained; had the two crystals been their only source, with pure elements left over, the same cells would give 4.14 J/m², or less if those elements reacted in turn"]}, "run_times": ["structure search with the learned potential PET-MAD, 2 runs (156 to 223 atoms): 850 to 1,340 s each on 16 vCPUs (AMD EPYC).", "r²SCAN relaxation in our DFT code (156 atoms): 400 s on 16 vCPUs (AMD EPYC).", "r²SCAN single point in our DFT code (156 atoms): 345 s on 16 vCPUs (AMD EPYC)."]}